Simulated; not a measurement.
{"film": "amorphous InGaZnO₄", "defect": "one added H", "method": "Plane-wave PAW DFT in VASP 6.6.1, with the potentials In_d, Ga_d_GW, Zn, O and H, at 450 eV, in a periodic amorphous cell of about 72 metal atoms, made self-consistent at the one k-point (¼, ¼, ¼). Each run begins with a rough one in PBEsol, which in a charged cell gives a BRMIX warning, as it starts from neutral atoms. Every run is a single point at a structure that r²SCAN relaxed in our DFT code, in a cell that a learned potential had quenched. A defect's structure is a minimum from a search about one site. It needn't be the lowest there, nor its charge the stable one. The cell has one defect for about 100 O, and a uniform background cancels any charge. Its O are matched to the perfect film's by the least movement, which also names any vacant site, and a distance from the defect is from the nearest of that site and its H. r²SCAN and LAK are meta-GGAs, and HSE06 is a screened hybrid. A shift is a core electron's binding energy, as XPS sees it, less its element's mean in the perfect cell. An initial-state shift has no hole, and is that of the depth of r²SCAN's 1s level, for the metals too. A shift with the hole comes from the cost in total energy of taking an electron from one atom's O 1s, In 3d, Ga 2p or Zn 2p shell and out of the cell, while the valence electrons relax, without spin, and the atoms and the other core electrons are held. That cost less the 1s level's depth is set against its mean over eight O, or two atoms of that metal, drawn at random from the perfect cell, and the difference is added to the initial-state shift. A defect's cell is aligned with the perfect one on the levels of the half of the atoms that lie furthest from the defect. The atoms described are any hydroxyl's O, the nearest metal to any H on metal and, where electrons are trapped, the nearby metal or pair of metals whose spheres gain most s electrons in r²SCAN. Beside an H, those must also match the metals that hold the electrons in our DFT code. If that leaves no O or no metal, the most changed one is added, which is that within 4 Å whose 1s level the defect moves most, up or down. In, Ga and Zn count as bonded to O within 2.65, 2.35 and 2.5 Å, and to H within 2.45, 2.2 and 2.25, and H to O within 1.3.", "film's_making": "The film is modelled by 8 cubic, periodic and stoichiometric cells of 168 atoms, with no surface and no hydrogen of their own. A learned potential cooled each from a melt, at 10 K/ps from 1,900 to 700 K, at no pressure. r²SCAN relaxed the cells to zero pressure, though a cube keeps a shear stress of about 1 GPa, and aged them: it put a vacancy (neutral, and +2) or a proton at each O, or a hydride beside each metal atom, relaxed, undid that and relaxed again, and kept any form that was over 0.04 eV lower with no O–O or metal–metal bond. A wider search can still find lower ones. A sputtered or ALD film isn't made so, and its structure may differ.", "known_errors": "An initial-state shift can have the wrong sign beside a defect: in our first 450 or so defects, r²SCAN's hole added 0.4 to 1.0 eV at a hydroxyl, and took 0.3 to 1.0 eV from a metal with trapped electrons, 0.2 ± 0.1 from a hydride's metal and 0.1 ± 0.2 from an O beside a vacancy. Beside a charged defect that was alone, with no free carriers, the shifts would be roughly 0.2 eV higher for each positive charge and lower for each negative one, which can be 100% of them, and that isn't added. The few drawn atoms leave the zero of the shifts with a hole unsure by about 0.04 eV, or 8% of a shift of 0.5 eV. In five defects' cells, a cutoff of 600 eV or four k-points moved r²SCAN's shifts by at most 0.01 eV, or 2% of their mean size. Between gases, such shifts were within about 5% of those of PySCF with all electrons, though each metal had only two or three gases. No larger cell was tried, and no second code has repeated a film.", "lab_check": "Against hydroxyls' measured O 1s shifts in eight crystalline hydroxides and oxyhydroxides, r²SCAN's were 14% (0.16 eV) off on average, mostly too small, which passes our bar of 25%. LAK's and HSE06's were 12% off. In amorphous InGaZnO₄, ZnGa₂O₄ and ZnAl₂O₄, seven separations of O 1s from a metal's line, less the same in that metal's own oxide, were 92% (0.23 eV) off in r²SCAN, which misses that bar, though the sources themselves scatter by 0.1 to 0.3 eV. The shifts of metal–metal bonds in GaSe and InSe had the right sign and were 33% too small, but are too few for a test. No shift at a vacancy or a hydride was checked.", "series": "XPS shifts: added H atoms in amorphous InGaZnO₄", "cell": {"name": "cell 1, site 81", "atoms_with_no_defect": "In24 Ga24 Zn24 O96", "side_Å": 12.93, "film's_density_g/cm³": 5.84}, "charge": "−1", "hydrogen_is": "a hydroxyl", "atoms_within_4_Å_of_the_defect_or_described_below,_by_their_numbers_in_this_cell,_xyz_in_Å": "H 168: 0.00 0.00 0.00; O 80: -0.63 0.54 0.53; O 117: 1.54 -0.60 -1.25; Ga 26: -0.94 2.24 -0.31; Ga 30: -1.69 -0.58 1.89; O 101: 1.27 -1.32 1.94; O 82: 0.28 2.05 -1.88; Zn 61: 2.41 -1.53 0.23; In 18: -0.37 0.19 -2.84; Zn 67: 2.12 1.23 -1.67; Ga 43: 1.25 0.63 2.62; O 81: 2.50 1.16 1.29; O 105: -2.67 -1.41 0.50; O 119: -2.24 -0.52 -2.12; O 74: -0.52 0.25 3.13; O 148: 0.31 3.41 0.46; O 88: -0.25 -2.96 -1.79; In 14: -2.20 -2.43 -1.24; O 99: -2.32 2.24 -1.54; Ga 44: 2.10 2.86 0.63; O 129: -1.44 -2.25 2.71; O 150: -2.16 2.98 1.18; Ga 37: -3.45 0.77 -1.61; Ga 40: 0.31 -2.59 2.92", "about_this_form": ["In r²SCAN this form's highest filled level lies over the conduction edge or within 0.3 eV of it, so in a larger cell the band may take its electrons.", "Its H is bonded as at charge +1, and metals nearby trap the two further electrons. Except in Ga-rich films with no In, such forms nearly always lie over their site's form at +1 in HSE06, even with the Fermi level at the conduction edge.", "The film doesn't go back once this defect is undone, so its changes include a lasting rearrangement."], "atoms": [{"line": "O 1s of atom 80", "is": "a hydroxyl's O", "neighbours_(and_how_many_O_each_metal_has)": "Ga at 1.92 Å (5 O), Ga at 2.06 Å (5 O); H at 0.979 Å", "from_the_defect_Å": 0.98, "in_the_perfect_film": "Ga at 1.85 Å (4 O), Ga at 1.96 Å (5 O), In at 2.16 Å (5 O)", "moved_from_there_Å": 0.17, "initial-state_shift_in_r²SCAN_eV": 1.08, "of_which_the_change_from_the_perfect_film_eV": 0.66, "shift_with_the_hole_eV": {"r²SCAN": 1.82, "LAK": 1.98, "HSE06": 1.8}}, {"line": "In 3d of atom 18", "is": "a metal with a share of the trapped electrons", "neighbours": "O at 2.13, 2.19, 2.38 and 2.61 Å; nearest metal Zn at 2.94 Å", "from_the_defect_Å": 2.87, "in_the_perfect_film": "O at 2.08, 2.09, 2.10, 2.16 and 2.31 Å; nearest metal Zn at 2.97 Å", "moved_from_there_Å": 1.42, "s_electrons_gained_in_r²SCAN": 0.22, "initial-state_shift_in_r²SCAN_eV": 0.31, "of_which_the_change_from_the_perfect_film_eV": 0.05, "shift_with_the_hole_eV": {"r²SCAN": -0.94, "LAK": -0.95, "HSE06": -1.19}}], "other_atoms_within_4_Å": {"columns": "the atom (and its neighbours), its distance from the defect in Å, its initial-state shift in r²SCAN, and the change in that from the perfect film, in eV", "rows": ["O 117 (In2Zn2) 2.07 -0.24 -0.32", "Ga 26 (5 O, was 4 O) 2.45 0.24 0.09", "Ga 30 (5 O) 2.60 0.29 0.19", "O 101 (Ga2Zn2) 2.67 0.05 0.15", "O 82 (InGaZn2, was InGaZn) 2.80 -0.07 0.12", "Zn 61 (5 O) 2.86 -0.07 0.09", "Zn 67 (4 O) 2.97 -0.06 -0.11", "Ga 43 (5 O) 2.97 0.31 0.08", "O 81 (InGa2) 3.04 0.22 0.30", "O 105 (In2GaZn) 3.06 -0.26 0.04", "O 119 (In2Ga) 3.13 -0.25 -0.26", "O 74 (Ga3) 3.18 0.23 0.15", "O 148 (InGa2Zn, was Ga2Zn) 3.46 0.49 0.28", "O 88 (In2Ga, was In3Ga) 3.47 -0.01 -0.70", "In 14 (5 O) 3.50 -0.36 -0.23", "O 99 (Ga2Zn) 3.57 -0.10 -0.21", "Ga 44 (4 O, was 5 O) 3.60 -0.13 0.30", "O 129 (Ga2Zn) 3.81 -0.30 0.01", "O 150 (InGa2) 3.87 0.05 -0.58", "Ga 37 (4 O) 3.88 -0.22 -0.06", "Ga 40 (4 O) 3.92 0.08 0.01"]}, "initial-state_shifts_in_r²SCAN_of_the_cell's_95_O_other_than_a_hydroxyl's": {"mean_change_from_the_perfect_film_of_the_12_within_4_Å_eV": -0.09, "greatest_eV": {"here": 0.8, "at_the_same_sites_in_the_perfect_film": 0.9}, "number_over_+0.8_eV": {"here": 1, "at_the_same_sites_in_the_perfect_film": 1}}, "rough_addition_to_the_shifts_beside_the_defect_if_it_were_alone,_with_no_background_or_free_carriers,_as_a_point_charge_in_the_film's_calculated_static_permittivity_eV": -0.2, "mean_seconds_for_one_hole_on_16_vCPUs,_with_the_last_two_starting_from_r²SCAN's_orbitals": {"the start in PBEsol": 204, "r²SCAN": 321, "LAK": 408, "HSE06": 2357}, "run_times": ["r²SCAN ground state, with core levels and field gradients, in VASP, 2 runs (168 to 169 atoms): 577 to 1,158 s each on 16 vCPUs (AMD EPYC, Intel Xeon).", "single points with a core hole in r²SCAN, then LAK, then HSE06, in VASP, 2 runs (169 atoms): 3,098 to 3,486 s each on 16 vCPUs (AMD EPYC, Intel Xeon).", "LAK ground state, with core levels and field gradients, in VASP (169 atoms): 1,125 s on 16 vCPUs (AMD EPYC).", "HSE06 ground state, with core levels and field gradients, in VASP (169 atoms): 3,232 s on 16 vCPUs (Intel Xeon)."]}